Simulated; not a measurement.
{"film": "amorphous In–Ga–Zn oxide (In:Ga:Zn = 1:4:1)", "defect": "one added O", "method": "Plane-wave PAW DFT in our DFT code, at the one k-point (¼, ¼, ¼) and at the film's own fixed lattice. r²SCAN found the structures, with the middle of a smooth cutoff at 330 eV in the searches and then at 540 eV. HSE06, DD-PBE0 and HISS are single points at those structures, at 510 eV. DD-PBE0 has 1/ε∞ = 0.294 of exact exchange, by the film's calculated ε∞, and HISS is a double range-separated hybrid. An even number of electrons was relaxed without spin, and then tested for a lower magnetic state in r²SCAN, but in the hybrids only at a peroxide's saddles with a narrow gap. \"HSE06, relaxed\" is no single point, but has each structure converged again in HSE06. At each charge DFT relaxed starting structures about the site. Where a first round of those gave a form of the wanted sort, with an even number of electrons, a learned potential proposed more. The lowest form of that sort was taken, which needn't be the lowest in the cell. Where hops were searched, it then settled, step by step, into any lower minimum that it reaches with its charge kept, either over less than 0.2 eV or, if that minimum is no hop away, by a way no higher than its lowest hop. The film wasn't annealed about it. At −2 the added O is an oxide ion like the rest, and is taken to be the one that is left over when all O are matched to the perfect film's sites by the least movement. At 0 two O are bonded, as a peroxide. The first starts lay within about 3.5 Å of the chosen O, and were followed wherever they relaxed to. The charge −1, which has one hole within 4.2 Å of the added O, was searched from their forms. A single hole counts as trapped if two atoms have at least 0.45 of its spin in r²SCAN, by Hirshfeld's moments. r²SCAN tends to spread a hole, and to distort the film too little about it. It may find none where a hybrid would, and the hybrids' single points may bind one too weakly. That, or a missed form, would make the correlation energy U too low. So a hole was also relaxed in HSE06 directly, with the metals pushed back from one O near the defect, and the spin set there. It began from r²SCAN's lowest minimum, or from the form with no hole, and r²SCAN's starts may include its result. In \"HSE06, relaxed\", levels and comparisons between sites take the lower of the two forms, unless that hole went over 4.2 Å away. Where it's over 0.1 eV the lower, those comparisons leave out the other methods' values that involve this charge, as a film's means always do. They leave out those values in every method where HSE06's hole didn't stay at the defect, and r²SCAN's lies over 0.2 eV above one that spread or went elsewhere. A formation energy has the Fermi level at the same method's conduction edge, counts O from ½O₂ at rest, and has Kumagai and Oba's correction for a charge's images. A level (q/q′) is the Fermi level at which those charges' lowest forms tie. Unless they say otherwise, levels are counted from the same method's conduction edge in the perfect cell, with its atoms at rest, so a positive one is in the band. The valence edge is that cell's highest filled level, and a level under it means that the holes would rather be in the band. Two charges' forms may lie at different places, and what is calculated from both then includes the energy of that move. A site that has no such form, as one that traps nothing, has no value. Two sites that lead to one form count once. Each quantity is over the sites that have it in all the methods shown, if there are at least four, and a method that lacks over a fifth of its sites isn't shown. Any groups are by the metals about the defect's anion, or for a level or a filling about the O that was taken out.", "film's_making": "The film is modelled by 8 cubic, periodic and stoichiometric cells of 174 atoms, with no surface and no hydrogen of their own. A learned potential cooled each from a melt, at 10 K/ps from 1,900 to 700 K, at no pressure. r²SCAN relaxed the cells to zero pressure, though a cube keeps a shear stress of about 1 GPa, and aged them: it put a vacancy (neutral, and +2) or a proton at each O, or a hydride beside each metal atom, relaxed, undid that and relaxed again, and kept any form that was over 0.04 eV lower with no O–O or metal–metal bond. A wider search can still find lower ones. A sputtered or ALD film isn't made so, and its structure may differ.", "known_errors": {"levels": "At 30 sites of ten such defects in three compositions, r²SCAN's search was repeated with up to twice the starts and other random shakes. Of their 55 forms, 51 kept their energy within 0.05 eV. The other four differed by 0.3 to 0.5 eV (20 to 35% of r²SCAN's mean gap), two each way, so a search can miss a lower form. In cells four times as large, relaxed again in r²SCAN at the lower cutoff and with no new search, 55 formation energies moved by 0.13 eV, and 39 levels by 0.12 (root mean squares; both about 9% of that gap). Those of charged added O, of two holes and of two trapped electrons moved by up to 0.5. At the same structures, 16 r²SCAN levels differed in VASP by 0.04 eV, and 47 formation energies by 0.08 (root mean squares; 3 and 6% of that gap). From each method's conduction edge, 27 two-electron levels of added O, and of N, F or Cl in an O's place, lay on average 0.60 eV higher in r²SCAN than in the RPA with G₀W₀'s edge, and 0.42 higher in HSE06 (20 and 14% of G₀W₀'s gap). DD-PBE0's and HISS's differed from the RPA's by 2 and 4% of it (root mean squares)."}, "lab_check": {"levels": "No energy or level of this defect in an amorphous film was compared with a measurement, so those and their trends with composition are unchecked. We found no sound measured energy of a peroxide of In, Ga or Zn. In crystals, the enthalpies of making Li₂O₂, SrO₂ and BaO₂ from their metals' oxides and O₂ were compared with measured ones, at 298 K and with r²SCAN's harmonic modes. HSE06's were too high by 0.29 eV for each added O (a root mean square; 49% of their size), which misses our bar of 0.2 eV, DD-PBE0's by 49%, HISS's by 41% and r²SCAN's by 27%. HSE06's changes between metals were off by 17% of the measured changes, within our bar of 50%. HSE06's gap of amorphous InGaZnO₄ is 21% under measured ones, and DD-PBE0's and HISS's are 8 to 9% over."}, "density_g/cm³": 5.53, "sites": "16 in 8 cells, each an O that was chosen at random, apart from its cell's others", "of_which_are_in_a_lower_form_of_their_cell,_to_which_the_defect_led,_and_needn't_be_typical": 2, "of_which_had_their_hops_searched,_and_so_could_settle_lower": 16, "mean_gap_eV": {"r²SCAN": 1.8, "HSE06": 2.96, "DD-PBE0": 4.11, "HISS": 3.91, "HSE06, relaxed": 3.01}, "sites_with_a_form_from_r²SCAN's_search,_by_charge": {"0": 16, "−1": 16, "−2": 16}, "sites_with_both_even_charges,_by_the_stablest_at_the_conduction_edge": {"r²SCAN": {"−2": 16}, "HSE06": {"−2": 16}, "DD-PBE0": {"−2": 16}, "HISS": {"−2": 16}, "HSE06, relaxed": {"−2": 15}}, "the level (0/−2) from the conduction edge, in eV": {"sites": 15, "mean": {"r²SCAN": -1.14, "HSE06": -1.33, "DD-PBE0": -1.82, "HISS": -1.78, "HSE06, relaxed": -1.36}, "standard_deviation": {"r²SCAN": 0.26, "HSE06": 0.27, "DD-PBE0": 0.28, "HISS": 0.32, "HSE06, relaxed": 0.27}, "least": {"r²SCAN": -1.66, "HSE06": -1.93, "DD-PBE0": -2.47, "HISS": -2.54, "HSE06, relaxed": -1.96}, "most": {"r²SCAN": -0.64, "HSE06": -0.82, "DD-PBE0": -1.29, "HISS": -1.22, "HSE06, relaxed": -0.85}}, "the level (0/−1) from the conduction edge, in eV": {"sites": 15, "mean": {"HSE06, relaxed": -0.97}, "standard_deviation": {"HSE06, relaxed": 0.41}, "least": {"HSE06, relaxed": -1.81}}, "the level (−1/−2) from the conduction edge, in eV": {"sites": 16, "mean": {"HSE06, relaxed": -1.76}, "standard_deviation": {"HSE06, relaxed": 0.28}, "least": {"HSE06, relaxed": -2.23}, "most": {"HSE06, relaxed": -1.13}}, "the level (0/−2) over the valence edge, in eV": {"sites": 15, "mean": {"r²SCAN": 0.66, "HSE06": 1.63, "DD-PBE0": 2.28, "HISS": 2.13, "HSE06, relaxed": 1.65}, "standard_deviation": {"r²SCAN": 0.34, "HSE06": 0.33, "DD-PBE0": 0.33, "HISS": 0.36, "HSE06, relaxed": 0.32}, "least": {"r²SCAN": 0.13, "HSE06": 1.06, "DD-PBE0": 1.68, "HISS": 1.4, "HSE06, relaxed": 1.08}, "most": {"r²SCAN": 1.25, "HSE06": 2.2, "DD-PBE0": 2.87, "HISS": 2.78, "HSE06, relaxed": 2.21}}, "the level (0/−1) over the valence edge, in eV": {"sites": 15, "mean": {"HSE06, relaxed": 2.04}, "standard_deviation": {"HSE06, relaxed": 0.46}, "least": {"HSE06, relaxed": 1.23}, "most": {"HSE06, relaxed": 2.78}}, "the level (−1/−2) over the valence edge, in eV": {"sites": 16, "mean": {"HSE06, relaxed": 1.25}, "standard_deviation": {"HSE06, relaxed": 0.31}, "least": {"HSE06, relaxed": 0.71}, "most": {"HSE06, relaxed": 1.94}}, "the correlation energy U, which is the second electron's level less the first's, in eV": {"sites": 15, "mean": {"HSE06, relaxed": -0.78}, "standard_deviation": {"HSE06, relaxed": 0.46}, "least": {"HSE06, relaxed": -1.84}, "most": {"HSE06, relaxed": -0.24}}, "the formation energy at charge 0, in eV": {"sites": 15, "mean": {"r²SCAN": 0.75, "HSE06": 0.93, "DD-PBE0": 0.92, "HISS": 0.87, "HSE06, relaxed": 0.92}, "standard_deviation": {"r²SCAN": 0.28, "HSE06": 0.31, "DD-PBE0": 0.33, "HSE06, relaxed": 0.31}, "least": {"r²SCAN": 0.18, "HSE06": 0.34, "DD-PBE0": 0.32, "HISS": 0.27, "HSE06, relaxed": 0.32}, "most": {"r²SCAN": 1.19, "HSE06": 1.37, "DD-PBE0": 1.4, "HISS": 1.51, "HSE06, relaxed": 1.36}}, "the formation energy at charge −1, in eV": {"sites": 16, "mean": {"HSE06, relaxed": -0.06}, "standard_deviation": {"HSE06, relaxed": 0.33}, "most": {"HSE06, relaxed": 0.58}}, "the formation energy at charge −2, in eV": {"sites": 15, "mean": {"r²SCAN": -1.58, "HSE06": -1.79, "DD-PBE0": -2.78, "HISS": -2.75, "HSE06, relaxed": -1.85}, "standard_deviation": {"r²SCAN": 0.46, "HSE06": 0.46, "DD-PBE0": 0.46, "HISS": 0.46, "HSE06, relaxed": 0.46}, "least": {"r²SCAN": -2.26, "HSE06": -2.51, "DD-PBE0": -3.54, "HISS": -3.56, "HSE06, relaxed": -2.59}, "most": {"r²SCAN": -0.68, "HSE06": -0.92, "DD-PBE0": -1.9, "HISS": -1.88, "HSE06, relaxed": -0.99}}}